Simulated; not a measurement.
{"formula": "PbYb2S4", "space_group": "Pnma", "property": "surface energy and work function", "of": {"face": "(1 1 0)", "termination": "S (out of Pb2S2), with Yb (out of YbS) at 0.78 Å, half a plane of S at 0.98 Å, S (out of YbS) at 1.08 Å, YbS at 1.56 Å, Pb2S (out of Pb2S2) at 1.95 Å and YbS at 2.33 Å beneath it as cut"}, "method": {"name": "r²SCAN+rVV10 on a slab", "program": "dft", "known_error": "In our r²SCAN tests on four faces of Fe and Ni, work functions were 0.25 to 1.0 eV too low, and Fe's mean surface energy matched measurement; other magnets' are untested."}, "notes": ["The slab was started in the crystal's magnetic order, and no other was tried at the face.", "Its f electrons can settle in other orbitals than the crystal's, which isn't checked directly. In our tests that moved a metal's surface energy by about 0.1 J/m², and made an oxide's far too high.", "The surface stress is rough: in our test on one face of a metal, it went from 0.8 to 1.9 N/m with the mesh and the thickness.", "The moments are sizes, for each element's outermost atoms, however deep those lie. Each is within a sphere whose radius is about 0.4 of its atom's shortest bond, so a change in that bond at the face changes the value by that alone.", "The cut isn't flat, but goes round some atoms.", "The cut breaks 9.3 Yb–S (2.70 to 3.05 Å), 4.7 Pb–S (2.94 to 3.10 Å) and 1.2 S–S (2.28 Å) bonds per nm², for the two new faces together.", "The slab is bare and stoichiometric. A learned potential (PET-OMat) chose its cut and starting positions, from which r²SCAN+rVV10 relaxed it, with its middle held. A reconstruction may have been missed, and no other thickness was tried.", "The values leave out spin–orbit coupling.", "The remaining notes are on the crystal's structure and ground state.", "r²SCAN binds trivalent Yb too weakly, by about 0.6 eV for each Yb atom beyond its usual error, and divalent YbCl₂ by 0.4, in our tests against measurement. It also puts Yb's filled 4f levels too high, which narrows the gap of a compound of divalent Yb or closes it.", "r²SCAN+rVV10 can give a metal moments that are too large, or that the real one lacks, and can choose the wrong order."], "caution": "Some of these results are doubtful; see the notes after them.", "structure": {"cell": {"a": 11.668, "b": 4.196, "c": 13.86}, "sites": [["Pb", "4c", 0.2464, 0.25, 0.1426], ["Yb", "4c", 0.0459, 0.25, 0.8863], ["Yb", "4c", 0.155, 0.25, 0.3847], ["S", "4c", 0.0066, 0.25, 0.5316], ["S", "4c", 0.0306, 0.25, 0.2179], ["S", "4c", 0.2425, 0.25, 0.7906], ["S", "4c", 0.3518, 0.25, 0.5004]], "relaxed_in": "r²SCAN+rVV10", "starting_structure": "a calculated one from the Materials Project", "slab": {"atoms": 84, "thickness_A": 11.8, "surface_cell": {"a": 12.4, "b": 13.86, "gamma": 90.0}}}, "values": {"surface_energy_J_per_m2": null, "work_function_eV": 4.94, "tensile_surface_stress_averaged_over_directions_N_per_m": 0.5, "outer_atoms_move_out_from_slab_middle_A": {"S": -0.1}, "moment_within_spheres_of_topmost_atoms_μB": {"Yb": 0.47}, "their_moment_within_spheres_in_the_crystal_μB": {"Yb": 0.45}}, "ground_state": {"method": "r²SCAN+rVV10", "program": "dft", "energy_above_hull_meV_per_atom": 93, "magnetic_order": "ferromagnetic", "kind_of_order_is_decided_in_this_method": false}, "notes_on_the_results": {"notes": ["Relaxed in a learned potential, the crystal would itself distort in this face's cell. That may have lowered the surface energy by up to 0.73 J/m², so it isn't given as a value. The slab's free planes may have distorted too, so its other values are less sure.", "Relaxing moves S atoms by up to 1.0 Å, so the values are of a face that has rearranged, and may no longer end as it was cut.", "Another cut of this face, which the learned potential puts about as low or lower, wasn't calculated to the end or failed a check.", "The remaining notes are on the crystal's structure and ground state.", "Another structure of this formula, one from the Materials Project in space group Pnma too but with its atoms arranged differently, lies 46 meV per atom below the crystal.", "The magnetic order is undecided, since the lowest states are too close to rank with confidence.", "With an open 4f shell on Yb, the crystal may really have a gap: in our tests r²SCAN left none in NaYbS₂, to which HSE06 gave 2.2 eV."]}, "run_times": {"this_property": ["The learned potential PET-OMat, first guess at the structure, which DFT may not use (28 atoms): 16 s on 4 vCPUs (AMD EPYC).", "The learned potential PET-OMat, screening and relaxations of candidate slabs, 4 runs: from 2.5 min (at most 96 atoms, 1 face) to 8.5 min (at most 96 atoms, 13 faces) on 16 vCPUs, summing to 21 min.", "r²SCAN+rVV10 relaxation in a fixed cell, 5 runs (spin-polarised, cell with vacuum): from 2.9 min (28 atoms, 36 k-points, 10 steps) to 67 min (84 atoms, 9 k-points, 21 steps) on 16 vCPUs, summing to 2.1 h.", "r²SCAN+rVV10 single point, 6 runs (spin-polarised): from 1.9 min (28 atoms, 65 k-points, cell with vacuum) to 7.5 min (28 atoms, 340 k-points) on 16 vCPUs, summing to 27 min.", "r²SCAN+rVV10 single point, 2 runs (84 atoms, 20 k-points, spin-polarised, cell with vacuum): 13 to 14 min each on 32 vCPUs (Intel Xeon).", "Together these used 60 vCPU-hours.", "These runs were for 5 cuts of its faces together."]}}